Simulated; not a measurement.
{"series": "exchange with a surface group, as the site's atoms change (reaction: SiH₄(g) + Cl* → H* + SiH₃Cl(g); crystal: Si; face: (001)-2×1; cover of the other sites: Cl)", "what_changes": "the site's atoms", "about": "These values are gathered from the members' own records, and the series may have further members that aren't given here. A pair of members is compared in the methods that have both. The methods disagree on it if two put it in opposite orders, each by more than any stated margin, and it's otherwise too close to tell if one is within that margin. Signs are counted likewise. A percentage is null where the mean size is within the margin. Agreement between methods doesn't show that they're right.", "quantities": [{"quantity": "the barrier from the lowest earlier minimum on the surface to the saddle, in eV", "methods_and_checks": [{"for": ["at a surface Ge atom next to Ge"], "about": "Plane-wave PAW DFT on slabs in the DFT code, with no zero-point terms. A learned potential proposed the structures, r²SCAN+rVV10 converged them, and any other method is a single point on those. This sort of step hasn't been checked against measurements. Where 17 of our saddles' energies from the gas were set against experiments, mostly for small molecules on silicon and metals, r²SCAN+rVV10 was off by 0.38 eV on average (70% of their mean size), and too low in 16. On the same structures the error was 0.30 eV (55%) in rev-vdW-DF2, 0.28 eV (51%) in RPBE. RPBE has no dispersion term, so can put a state that dispersion binds, as it does a large adsorbed molecule, far too high. The methods' agreement is therefore also counted without it."}, {"for": ["at a surface Ge atom next to Si", "at a surface Si atom"], "about": "Plane-wave PAW DFT on slabs in the DFT code, with no zero-point terms. A learned potential proposed the structures, r²SCAN+rVV10 converged them, and any other method is a single point on those. This sort of step hasn't been checked against measurements. Where 17 of our saddles' energies from the gas were set against experiments, mostly for small molecules on silicon and metals, r²SCAN+rVV10 was off by 0.38 eV on average (70% of their mean size), and too low in 16. On the same structures the error was 0.30 eV (55%) in rev-vdW-DF2, 0.28 eV (51%) in RPBE. RPBE has no dispersion term, so can put a state that dispersion binds, as it does a large adsorbed molecule, far too high. The methods' agreement is therefore also counted without it. A value “on a cluster” is a hybrid's on the slab, corrected to the named method on a cluster that is cut from it, and so isn't independent of that hybrid's."}], "members": [{"member": "at a surface Ge atom next to Ge", "note": "Only a later part of the step has a saddle."}, {"member": "at a surface Ge atom next to Si", "note": "Its own record lists a doubt.", "r²SCAN+rVV10": 1.36, "CCSD(T) on a cluster": 1.47, "HSE06-D3(BJ)": 1.34, "rev-vdW-DF2": 1.27, "RPBE": 1.97, "ωB97M-V": 1.36}, {"member": "at a surface Si atom", "note": "Its own record lists a doubt.", "r²SCAN+rVV10": 1.57, "CCSD(T) on a cluster": 1.72, "HSE06-D3(BJ)": 1.53, "rev-vdW-DF2": 1.49, "RPBE": 2.05, "ωB97M-V": 1.65}], "agreement": {"margin": 0.03, "all methods but CCSD(T) on a cluster and RPBE": {"on_each_member's_sign": {"agree": 2, "disagree": 0}, "on_each_pair's_order": {"agree": 1, "disagree": 0}}, "all methods": {"on_each_member's_sign": {"agree": 2, "disagree": 0}, "on_each_pair's_order": {"agree": 1, "disagree": 0}}, "HSE06-D3(BJ) against r²SCAN+rVV10": {"on_each_member's_sign": {"agree": 2, "disagree": 0}, "on_each_pair's_order": {"agree": 1, "disagree": 0}, "mean_difference": -0.03, "mean_absolute_difference_as_percent_of_the_mean_size": 2.0, "mean_absolute_difference_in_changes_between_members_as_percent_of_their_mean_size": 9.5}, "rev-vdW-DF2 against r²SCAN+rVV10": {"on_each_member's_sign": {"agree": 2, "disagree": 0}, "on_each_pair's_order": {"agree": 1, "disagree": 0}, "mean_difference": -0.085, "mean_absolute_difference_as_percent_of_the_mean_size": 5.8, "mean_absolute_difference_in_changes_between_members_as_percent_of_their_mean_size": 4.8}, "ωB97M-V against r²SCAN+rVV10": {"on_each_member's_sign": {"agree": 2, "disagree": 0}, "on_each_pair's_order": {"agree": 1, "disagree": 0}, "mean_difference": 0.04, "mean_absolute_difference_as_percent_of_the_mean_size": 2.7, "mean_absolute_difference_in_changes_between_members_as_percent_of_their_mean_size": 38.1}, "CCSD(T) on a cluster against r²SCAN+rVV10": {"on_each_member's_sign": {"agree": 2, "disagree": 0}, "on_each_pair's_order": {"agree": 1, "disagree": 0}, "mean_difference": 0.13, "mean_absolute_difference_as_percent_of_the_mean_size": 8.9, "mean_absolute_difference_in_changes_between_members_as_percent_of_their_mean_size": 19.0}, "RPBE against r²SCAN+rVV10": {"on_each_member's_sign": {"agree": 2, "disagree": 0}, "on_each_pair's_order": {"agree": 1, "disagree": 0}, "mean_difference": 0.545, "mean_absolute_difference_as_percent_of_the_mean_size": 37.2, "mean_absolute_difference_in_changes_between_members_as_percent_of_their_mean_size": 61.9}}}, {"quantity": "the largest rise on the whole way from the reactants to the products, any desorption included, in eV", "methods_and_checks": [{"for": ["at a surface Ge atom next to Ge"], "about": "Plane-wave PAW DFT on slabs in the DFT code, with no zero-point terms. A learned potential proposed the structures, r²SCAN+rVV10 converged them, and any other method is a single point on those. This sort of step hasn't been checked against measurements. Where 17 of our saddles' energies from the gas were set against experiments, mostly for small molecules on silicon and metals, r²SCAN+rVV10 was off by 0.38 eV on average (70% of their mean size), and too low in 16. On the same structures the error was 0.30 eV (55%) in rev-vdW-DF2, 0.28 eV (51%) in RPBE. RPBE has no dispersion term, so can put a state that dispersion binds, as it does a large adsorbed molecule, far too high. The methods' agreement is therefore also counted without it."}, {"for": ["at a surface Ge atom next to Si", "at a surface Si atom"], "about": "Plane-wave PAW DFT on slabs in the DFT code, with no zero-point terms. A learned potential proposed the structures, r²SCAN+rVV10 converged them, and any other method is a single point on those. This sort of step hasn't been checked against measurements. Where 17 of our saddles' energies from the gas were set against experiments, mostly for small molecules on silicon and metals, r²SCAN+rVV10 was off by 0.38 eV on average (70% of their mean size), and too low in 16. On the same structures the error was 0.30 eV (55%) in rev-vdW-DF2, 0.28 eV (51%) in RPBE. RPBE has no dispersion term, so can put a state that dispersion binds, as it does a large adsorbed molecule, far too high. The methods' agreement is therefore also counted without it. A value “on a cluster” is a hybrid's on the slab, corrected to the named method on a cluster that is cut from it, and so isn't independent of that hybrid's."}], "members": [{"member": "at a surface Ge atom next to Ge", "note": "Only a later part of the step has a saddle."}, {"member": "at a surface Ge atom next to Si", "note": "Its own record lists a doubt.", "r²SCAN+rVV10": 1.36, "CCSD(T) on a cluster": 1.47, "HSE06-D3(BJ)": 1.34, "rev-vdW-DF2": 1.27, "RPBE": 2.05, "ωB97M-V": 1.36}, {"member": "at a surface Si atom", "note": "Its own record lists a doubt.", "r²SCAN+rVV10": 1.57, "CCSD(T) on a cluster": 1.72, "HSE06-D3(BJ)": 1.53, "rev-vdW-DF2": 1.49, "RPBE": 2.13, "ωB97M-V": 1.65}], "agreement": {"margin": 0.03, "all methods but CCSD(T) on a cluster and RPBE": {"on_each_member's_sign": {"agree": 2, "disagree": 0}, "on_each_pair's_order": {"agree": 1, "disagree": 0}}, "all methods": {"on_each_member's_sign": {"agree": 2, "disagree": 0}, "on_each_pair's_order": {"agree": 1, "disagree": 0}}, "HSE06-D3(BJ) against r²SCAN+rVV10": {"on_each_member's_sign": {"agree": 2, "disagree": 0}, "on_each_pair's_order": {"agree": 1, "disagree": 0}, "mean_difference": -0.03, "mean_absolute_difference_as_percent_of_the_mean_size": 2.0, "mean_absolute_difference_in_changes_between_members_as_percent_of_their_mean_size": 9.5}, "rev-vdW-DF2 against r²SCAN+rVV10": {"on_each_member's_sign": {"agree": 2, "disagree": 0}, "on_each_pair's_order": {"agree": 1, "disagree": 0}, "mean_difference": -0.085, "mean_absolute_difference_as_percent_of_the_mean_size": 5.8, "mean_absolute_difference_in_changes_between_members_as_percent_of_their_mean_size": 4.8}, "ωB97M-V against r²SCAN+rVV10": {"on_each_member's_sign": {"agree": 2, "disagree": 0}, "on_each_pair's_order": {"agree": 1, "disagree": 0}, "mean_difference": 0.04, "mean_absolute_difference_as_percent_of_the_mean_size": 2.7, "mean_absolute_difference_in_changes_between_members_as_percent_of_their_mean_size": 38.1}, "CCSD(T) on a cluster against r²SCAN+rVV10": {"on_each_member's_sign": {"agree": 2, "disagree": 0}, "on_each_pair's_order": {"agree": 1, "disagree": 0}, "mean_difference": 0.13, "mean_absolute_difference_as_percent_of_the_mean_size": 8.9, "mean_absolute_difference_in_changes_between_members_as_percent_of_their_mean_size": 19.0}, "RPBE against r²SCAN+rVV10": {"on_each_member's_sign": {"agree": 2, "disagree": 0}, "on_each_pair's_order": {"agree": 1, "disagree": 0}, "mean_difference": 0.625, "mean_absolute_difference_as_percent_of_the_mean_size": 42.7, "mean_absolute_difference_in_changes_between_members_as_percent_of_their_mean_size": 61.9}}}, {"quantity": "the saddle's energy from the gas, in eV", "methods_and_checks": [{"for": ["at a surface Ge atom next to Ge"], "about": "Plane-wave PAW DFT on slabs in the DFT code, with no zero-point terms. A learned potential proposed the structures, r²SCAN+rVV10 converged them, and any other method is a single point on those. This sort of step hasn't been checked against measurements. Where 17 of our saddles' energies from the gas were set against experiments, mostly for small molecules on silicon and metals, r²SCAN+rVV10 was off by 0.38 eV on average (70% of their mean size), and too low in 16. On the same structures the error was 0.30 eV (55%) in rev-vdW-DF2, 0.28 eV (51%) in RPBE. RPBE has no dispersion term, so can put a state that dispersion binds, as it does a large adsorbed molecule, far too high. The methods' agreement is therefore also counted without it."}, {"for": ["at a surface Ge atom next to Si", "at a surface Si atom"], "about": "Plane-wave PAW DFT on slabs in the DFT code, with no zero-point terms. A learned potential proposed the structures, r²SCAN+rVV10 converged them, and any other method is a single point on those. This sort of step hasn't been checked against measurements. Where 17 of our saddles' energies from the gas were set against experiments, mostly for small molecules on silicon and metals, r²SCAN+rVV10 was off by 0.38 eV on average (70% of their mean size), and too low in 16. On the same structures the error was 0.30 eV (55%) in rev-vdW-DF2, 0.28 eV (51%) in RPBE. RPBE has no dispersion term, so can put a state that dispersion binds, as it does a large adsorbed molecule, far too high. The methods' agreement is therefore also counted without it. A value “on a cluster” is a hybrid's on the slab, corrected to the named method on a cluster that is cut from it, and so isn't independent of that hybrid's."}], "members": [{"member": "at a surface Ge atom next to Ge", "note": "Only a later part of the step has a saddle."}, {"member": "at a surface Ge atom next to Si", "note": "Its own record lists a doubt.", "r²SCAN+rVV10": 1.23, "CCSD(T) on a cluster": 1.31, "HSE06-D3(BJ)": 1.16, "rev-vdW-DF2": 1.14, "RPBE": 2.05, "ωB97M-V": 1.2}, {"member": "at a surface Si atom", "note": "Its own record lists a doubt.", "r²SCAN+rVV10": 1.44, "CCSD(T) on a cluster": 1.57, "HSE06-D3(BJ)": 1.36, "rev-vdW-DF2": 1.36, "RPBE": 2.13, "ωB97M-V": 1.5}], "agreement": {"margin": 0.03, "all methods but CCSD(T) on a cluster and RPBE": {"on_each_member's_sign": {"agree": 2, "disagree": 0}, "on_each_pair's_order": {"agree": 1, "disagree": 0}}, "all methods": {"on_each_member's_sign": {"agree": 2, "disagree": 0}, "on_each_pair's_order": {"agree": 1, "disagree": 0}}, "HSE06-D3(BJ) against r²SCAN+rVV10": {"on_each_member's_sign": {"agree": 2, "disagree": 0}, "on_each_pair's_order": {"agree": 1, "disagree": 0}, "mean_difference": -0.075, "mean_absolute_difference_as_percent_of_the_mean_size": 5.6, "mean_absolute_difference_in_changes_between_members_as_percent_of_their_mean_size": 4.8}, "rev-vdW-DF2 against r²SCAN+rVV10": {"on_each_member's_sign": {"agree": 2, "disagree": 0}, "on_each_pair's_order": {"agree": 1, "disagree": 0}, "mean_difference": -0.085, "mean_absolute_difference_as_percent_of_the_mean_size": 6.4, "mean_absolute_difference_in_changes_between_members_as_percent_of_their_mean_size": 4.8}, "ωB97M-V against r²SCAN+rVV10": {"on_each_member's_sign": {"agree": 2, "disagree": 0}, "on_each_pair's_order": {"agree": 1, "disagree": 0}, "mean_difference": 0.015, "mean_absolute_difference_as_percent_of_the_mean_size": 3.4, "mean_absolute_difference_in_changes_between_members_as_percent_of_their_mean_size": 42.9}, "CCSD(T) on a cluster against r²SCAN+rVV10": {"on_each_member's_sign": {"agree": 2, "disagree": 0}, "on_each_pair's_order": {"agree": 1, "disagree": 0}, "mean_difference": 0.105, "mean_absolute_difference_as_percent_of_the_mean_size": 7.9, "mean_absolute_difference_in_changes_between_members_as_percent_of_their_mean_size": 23.8}, "RPBE against r²SCAN+rVV10": {"on_each_member's_sign": {"agree": 2, "disagree": 0}, "on_each_pair's_order": {"agree": 1, "disagree": 0}, "mean_difference": 0.755, "mean_absolute_difference_as_percent_of_the_mean_size": 56.6, "mean_absolute_difference_in_changes_between_members_as_percent_of_their_mean_size": 61.9}}}, {"quantity": "the adsorption energy, in eV", "methods_and_checks": [{"for": ["at a surface Ge atom next to Ge"], "about": "Plane-wave PAW DFT on slabs in the DFT code, with no zero-point terms. A learned potential proposed the structures, r²SCAN+rVV10 converged them, and any other method is a single point on those. This sort of step hasn't been checked against measurements. Where 17 of our saddles' energies from the gas were set against experiments, mostly for small molecules on silicon and metals, r²SCAN+rVV10 was off by 0.38 eV on average (70% of their mean size), and too low in 16. On the same structures the error was 0.30 eV (55%) in rev-vdW-DF2, 0.28 eV (51%) in RPBE. RPBE has no dispersion term, so can put a state that dispersion binds, as it does a large adsorbed molecule, far too high. The methods' agreement is therefore also counted without it."}, {"for": ["at a surface Ge atom next to Si", "at a surface Si atom"], "about": "Plane-wave PAW DFT on slabs in the DFT code, with no zero-point terms. A learned potential proposed the structures, r²SCAN+rVV10 converged them, and any other method is a single point on those. This sort of step hasn't been checked against measurements. Where 17 of our saddles' energies from the gas were set against experiments, mostly for small molecules on silicon and metals, r²SCAN+rVV10 was off by 0.38 eV on average (70% of their mean size), and too low in 16. On the same structures the error was 0.30 eV (55%) in rev-vdW-DF2, 0.28 eV (51%) in RPBE. RPBE has no dispersion term, so can put a state that dispersion binds, as it does a large adsorbed molecule, far too high. The methods' agreement is therefore also counted without it. A value “on a cluster” is a hybrid's on the slab, corrected to the named method on a cluster that is cut from it, and so isn't independent of that hybrid's."}], "members": [{"member": "at a surface Ge atom next to Ge", "note": "Its own record lists a doubt. Its path starts with one bond already parted, for which no saddle was located.", "r²SCAN+rVV10": -0.13, "HSE06-D3(BJ)": -0.18, "rev-vdW-DF2": -0.13, "RPBE": 0.07, "ωB97M-V": -0.16}, {"member": "at a surface Ge atom next to Si", "note": "Its own record lists a doubt.", "r²SCAN+rVV10": -0.13, "CCSD(T) on a cluster": -0.16, "HSE06-D3(BJ)": -0.18, "rev-vdW-DF2": -0.13, "RPBE": 0.08, "ωB97M-V": -0.16}, {"member": "at a surface Si atom", "note": "Its own record lists a doubt.", "r²SCAN+rVV10": -0.13, "CCSD(T) on a cluster": -0.15, "HSE06-D3(BJ)": -0.18, "rev-vdW-DF2": -0.13, "RPBE": 0.08, "ωB97M-V": -0.16}], "agreement": {"margin": 0.03, "all methods but RPBE and CCSD(T) on a cluster": {"on_each_member's_sign": {"agree": 3, "disagree": 0}, "on_each_pair's_order": {"agree": 0, "disagree": 0, "too_close_to_tell": 3}}, "all methods": {"on_each_member's_sign": {"agree": 0, "disagree": 3}, "on_each_pair's_order": {"agree": 0, "disagree": 0, "too_close_to_tell": 3}}, "HSE06-D3(BJ) against r²SCAN+rVV10": {"on_each_member's_sign": {"agree": 3, "disagree": 0}, "on_each_pair's_order": {"agree": 0, "disagree": 0, "too_close_to_tell": 3}, "mean_difference": -0.05, "mean_absolute_difference_as_percent_of_the_mean_size": 38.5, "mean_absolute_difference_in_changes_between_members_as_percent_of_their_mean_size": null}, "rev-vdW-DF2 against r²SCAN+rVV10": {"on_each_member's_sign": {"agree": 3, "disagree": 0}, "on_each_pair's_order": {"agree": 0, "disagree": 0, "too_close_to_tell": 3}, "mean_difference": 0.0, "mean_absolute_difference_as_percent_of_the_mean_size": 0.0, "mean_absolute_difference_in_changes_between_members_as_percent_of_their_mean_size": null}, "ωB97M-V against r²SCAN+rVV10": {"on_each_member's_sign": {"agree": 3, "disagree": 0}, "on_each_pair's_order": {"agree": 0, "disagree": 0, "too_close_to_tell": 3}, "mean_difference": -0.03, "mean_absolute_difference_as_percent_of_the_mean_size": 23.1, "mean_absolute_difference_in_changes_between_members_as_percent_of_their_mean_size": null}, "RPBE against r²SCAN+rVV10": {"on_each_member's_sign": {"agree": 0, "disagree": 3}, "on_each_pair's_order": {"agree": 0, "disagree": 0, "too_close_to_tell": 3}, "mean_difference": 0.207, "mean_absolute_difference_as_percent_of_the_mean_size": 159.0, "mean_absolute_difference_in_changes_between_members_as_percent_of_their_mean_size": null}, "CCSD(T) on a cluster against r²SCAN+rVV10": {"on_each_member's_sign": {"agree": 2, "disagree": 0}, "on_each_pair's_order": {"agree": 0, "disagree": 0, "too_close_to_tell": 1}, "mean_difference": -0.025, "mean_absolute_difference_as_percent_of_the_mean_size": 19.2, "mean_absolute_difference_in_changes_between_members_as_percent_of_their_mean_size": null}}}, {"quantity": "the reaction energy, in eV", "methods_and_checks": [{"for": ["at a surface Ge atom next to Ge"], "about": "Plane-wave PAW DFT on slabs in the DFT code, with no zero-point terms. A learned potential proposed the structures, r²SCAN+rVV10 converged them, and any other method is a single point on those. This sort of step hasn't been checked against measurements. Where 17 of our saddles' energies from the gas were set against experiments, mostly for small molecules on silicon and metals, r²SCAN+rVV10 was off by 0.38 eV on average (70% of their mean size), and too low in 16. On the same structures the error was 0.30 eV (55%) in rev-vdW-DF2, 0.28 eV (51%) in RPBE. RPBE has no dispersion term, so can put a state that dispersion binds, as it does a large adsorbed molecule, far too high. The methods' agreement is therefore also counted without it."}, {"for": ["at a surface Ge atom next to Si", "at a surface Si atom"], "about": "Plane-wave PAW DFT on slabs in the DFT code, with no zero-point terms. A learned potential proposed the structures, r²SCAN+rVV10 converged them, and any other method is a single point on those. This sort of step hasn't been checked against measurements. Where 17 of our saddles' energies from the gas were set against experiments, mostly for small molecules on silicon and metals, r²SCAN+rVV10 was off by 0.38 eV on average (70% of their mean size), and too low in 16. On the same structures the error was 0.30 eV (55%) in rev-vdW-DF2, 0.28 eV (51%) in RPBE. RPBE has no dispersion term, so can put a state that dispersion binds, as it does a large adsorbed molecule, far too high. The methods' agreement is therefore also counted without it. A value “on a cluster” is a hybrid's on the slab, corrected to the named method on a cluster that is cut from it, and so isn't independent of that hybrid's."}], "members": [{"member": "at a surface Ge atom next to Ge", "note": "Its own record lists a doubt.", "r²SCAN+rVV10": -0.26, "HSE06-D3(BJ)": -0.21, "rev-vdW-DF2": -0.2, "RPBE": -0.39, "ωB97M-V": -0.29}, {"member": "at a surface Ge atom next to Si", "note": "Its own record lists a doubt.", "r²SCAN+rVV10": -0.25, "CCSD(T) on a cluster": -0.28, "HSE06-D3(BJ)": -0.2, "rev-vdW-DF2": -0.19, "RPBE": -0.37, "ωB97M-V": -0.27}, {"member": "at a surface Si atom", "note": "Its own record lists a doubt.", "r²SCAN+rVV10": -0.01, "CCSD(T) on a cluster": -0.03, "HSE06-D3(BJ)": 0.03, "rev-vdW-DF2": 0.01, "RPBE": -0.19, "ωB97M-V": -0.02}], "agreement": {"margin": 0.03, "all methods but RPBE and CCSD(T) on a cluster": {"on_each_member's_sign": {"agree": 2, "disagree": 0, "too_close_to_tell": 1}, "on_each_pair's_order": {"agree": 2, "disagree": 0, "too_close_to_tell": 1}}, "all methods": {"on_each_member's_sign": {"agree": 2, "disagree": 0, "too_close_to_tell": 1}, "on_each_pair's_order": {"agree": 2, "disagree": 0, "too_close_to_tell": 1}}, "HSE06-D3(BJ) against r²SCAN+rVV10": {"on_each_member's_sign": {"agree": 2, "disagree": 0, "too_close_to_tell": 1}, "on_each_pair's_order": {"agree": 2, "disagree": 0, "too_close_to_tell": 1}, "mean_difference": 0.0467, "mean_absolute_difference_as_percent_of_the_mean_size": 26.9, "mean_absolute_difference_in_changes_between_members_as_percent_of_their_mean_size": 4.0}, "rev-vdW-DF2 against r²SCAN+rVV10": {"on_each_member's_sign": {"agree": 2, "disagree": 0, "too_close_to_tell": 1}, "on_each_pair's_order": {"agree": 2, "disagree": 0, "too_close_to_tell": 1}, "mean_difference": 0.0467, "mean_absolute_difference_as_percent_of_the_mean_size": 26.9, "mean_absolute_difference_in_changes_between_members_as_percent_of_their_mean_size": 16.0}, "ωB97M-V against r²SCAN+rVV10": {"on_each_member's_sign": {"agree": 2, "disagree": 0, "too_close_to_tell": 1}, "on_each_pair's_order": {"agree": 2, "disagree": 0, "too_close_to_tell": 1}, "mean_difference": -0.02, "mean_absolute_difference_as_percent_of_the_mean_size": 11.5, "mean_absolute_difference_in_changes_between_members_as_percent_of_their_mean_size": 8.0}, "RPBE against r²SCAN+rVV10": {"on_each_member's_sign": {"agree": 2, "disagree": 0, "too_close_to_tell": 1}, "on_each_pair's_order": {"agree": 2, "disagree": 0, "too_close_to_tell": 1}, "mean_difference": -0.143, "mean_absolute_difference_as_percent_of_the_mean_size": 82.7, "mean_absolute_difference_in_changes_between_members_as_percent_of_their_mean_size": 24.0}, "CCSD(T) on a cluster against r²SCAN+rVV10": {"on_each_member's_sign": {"agree": 1, "disagree": 0, "too_close_to_tell": 1}, "on_each_pair's_order": {"agree": 1, "disagree": 0}, "mean_difference": -0.025, "mean_absolute_difference_as_percent_of_the_mean_size": 19.2, "mean_absolute_difference_in_changes_between_members_as_percent_of_their_mean_size": 4.2}}}]}